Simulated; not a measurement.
{"formula": "MgCu5Au7", "space_group": "Imm2", "property": "Bader charges", "method": {"name": "r²SCAN, with Bader's analysis of the density", "program": "our DFT code", "known_error": "In our tests on over 100 crystals, our DFT code's and VASP's mean charges of an element differed by 0.01 e in the median, and by about 0.3 e at most, in perchlorates, where our DFT code's match a calculation with all the electrons."}, "notes": ["Sites are numbered by element in the order of the structure's list, and are given only where an element's atoms differ by 0.05 e or more.", "A Bader charge is not an oxidation state: in a salt it's usually smaller, and in an alloy it also counts how the atoms share the space.", "Our own script averages the atoms' charges, and gives any maximum of the density on a bond between two like atoms of a non-metal or metalloid to those atoms.", "Electrons between the atoms, as in an electride, count as an atom's unless the density has a maximum there.", "The values leave out spin–orbit coupling."], "structure": {"cell": {"a": 5.168, "b": 8.826, "c": 8.989}, "sites": [["Mg", "2a", 0, 0, 0], ["Cu", "2b", 0, 0.5, 0.2623], ["Cu", "8e", 0.248, 0.2545, 0.2526], ["Au", "2a", 0, 0, 0.3474], ["Au", "2a", 0, 0, 0.6763], ["Au", "2b", 0, 0.5, 0.7384], ["Au", "4d", 0, 0.3115, 0.4965], ["Au", "4d", 0, 0.3299, 0.0075]], "relaxed_in": "r²SCAN", "starting_structure": "a calculated one from the Alexandria database"}, "values": {"mean_charges_e": {"Mg": 1.66, "Cu": 0.26, "Au": -0.42}, "charges_of_unlike_sites_e": {"Cu1": 0.22, "Cu2": 0.27, "Au1": -0.28, "Au2": -0.5, "Au3": -0.36, "Au4": -0.51, "Au5": -0.41}, "mean_basin_volumes_Å3": {"Mg": 6.6, "Cu": 11.2, "Au": 20.3}}, "ground_state": {"method": "r²SCAN", "program": "our DFT code", "energy_above_hull_meV_per_atom": 54, "magnetic_order": "none"}, "run_times": {"this_property": ["Our DFT code, r²SCAN single point with Bader charges (13 atoms, 500 k-points): 47 s on 16 vCPUs (Intel Xeon)."]}}